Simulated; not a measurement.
{"formula": "V6AuSn", "space_group": "Amm2", "property": "Mössbauer parameters", "of": {"nucleus": "197Au"}, "method": {"name": "r²SCAN", "program": "dft", "known_error": "Those of linear gold(I) were 11 to 38% too small, and those of square-planar gold(III) up to 1.9 mm/s off, most of all where the measured one is near zero. These runs use the DFT code's usual PAW data, as the ground state did."}, "notes": ["The hyperfine field rests on the calculated magnetic order, leaves out its orbital and dipolar parts, which can be as large, and isn't given as a value. It has hardly been tested at this nucleus, and may be several times off.", "Spin–orbit coupling is left out, which can move the gradients at and beside Au and Sn. In our tests it moved some heavy elements' by next to nothing, and Bi's in Bi₂Se₃ by over half.", "The gradients are those of the magnetic state, whose order, uneven filling of the orbitals or slight distortion can give a site a gradient or an asymmetry that the structure's symmetry forbids.", "The line was fitted to shifts from −1.47 to +2.45 mm/s, so one outside that range may be further off.", "The remaining notes are on the crystal's structure and ground state.", "r²SCAN can give a metal moments that are too large, or that the real one lacks, and can choose the wrong order.", "r²SCAN's large moments on V made several metals' volumes over 5% too large in our tests."], "caution": "The crystal's structure or ground state is in some doubt; see the notes after the results.", "values": {"sites": {"Au": {"isomer_shift_mm_per_s": null, "quadrupole_splitting_mm_per_s": -0.16, "Vzz_1e21_V_per_m2": -1.55, "asymmetry": 0.05, "Vzz_axis": "along b (towards a neighbouring V)", "contact_hyperfine_field_T": null}}}, "structure": {"cell": {"a": 4.425, "b": 5.919, "c": 9.284}, "sites": [["V", "2a", 0, 0, 0], ["V", "2b", 0.5, 0, 0.2587], ["V", "4d", 0, 0.2391, 0.2244], ["V", "4e", 0.5, 0.2427, 0.0358], ["Au", "2a", 0, 0, 0.4716], ["Sn", "2b", 0.5, 0, 0.7869]], "relaxed_in": "r²SCAN", "starting_structure": "a calculated one from the Alexandria database"}, "ground_state": {"method": "r²SCAN", "program": "dft", "energy_above_hull_meV_per_atom": 45, "magnetic_order": "antiferromagnetic"}, "notes_on_the_results": {"notes": ["The parameters are for atoms at rest. Velocities are for the γ ray of 77.3 keV. The splitting has the sign of eQVzz, for the ground level's tabulated quadrupole moment Q of +547 mb (Stone, IAEA, INDC(NDS)-0833, 2021).", "At Au the isomer shift comes out as +4.81 mm/s.", "At Au the calculation gives a contact hyperfine field of zero.", "By Löwdin's projections in the DFT code, Au's d orbitals hold 9.52 electrons, and dxy + dx²−y² − (dxz + dyz)/2 − dz² is 0.00, with z along the axis of Vzz. These counts move charge from anions to cations, so they compare only between sites with like neighbours, and to about 0.03 electron. A positive imbalance makes Vzz more positive, but uneven p orbitals, which aren't counted, often outweigh it.", "The isomer shift is against a source in Pt, from the density at the nucleus by a straight line that is fitted to the measured shifts of 12 sites. It misses those by nearly a fifth of their range, so the shift isn't given as a value.", "The remaining notes are on the crystal's structure and ground state.", "The crystal's relaxation moved far from the starting structure.", "Against the structure on which the magnetic orders were first compared, the lowest one's relaxation strains the crystal by up to 4.5% and shifts atoms by up to 0.20 Å."]}, "run_times": {"this_property": ["r²SCAN single point with electric field gradients (16 atoms, 770 k-points, spin-polarised): 9.3 min on 16 vCPUs (Intel Xeon).", "r²SCAN single point with electric field gradients on a coarser k-mesh as a check (16 atoms, 378 k-points, spin-polarised): 3.1 min on 16 vCPUs (Intel Xeon).", "r²SCAN single point (16 atoms, 384 k-points, spin-polarised): 2.1 min on 16 vCPUs (AMD EPYC).", "Together these used 3.9 vCPU-hours."]}}